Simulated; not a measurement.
{"formula": "ZnGaAl3", "space_group": "P2_1/m", "property": "relaxed structure and formation energy", "method": {"name": "r²SCAN", "program": "dft", "known_error": "On alloys and other crystals with few anions or none in our tests, it missed measured formation enthalpies by 0.05 eV per atom and volumes by 1.5% on average. Its competing phases and elements may have used any of our builds. Put on one zero, their energies agreed within 0.13 meV per atom in nine of ten, but about one magnetic run in fifty ended in another state."}, "notes": ["The hull is built from a list of measured and predicted phases of these elements, in the same method. Most of those were relaxed by a learned potential and then loosely by DFT, which in a few left the potential's cell as it was.", "The states at the Fermi level are averaged over about 0.1 eV.", "A label such as Al1 counts that element's sites, in the structure's order.", "The formation energy is relative to hcp Zn, α-Ga and fcc Al.", "Our list of phases has no other structure of this formula, so none was compared."], "caution": "Some of these results are doubtful; see the notes after them.", "structure": {"cell": {"a": 4.797, "b": 5.675, "c": 6.467, "beta": 111.45}, "sites": [["Zn", "2e", 0.0026, 0.25, 0.0035], ["Ga", "2e", 0.3888, 0.25, 0.7738], ["Al", "2e", 0.6162, 0.25, 0.2334], ["Al", "4f", 0.1867, -0.0003, 0.3737]], "relaxed_in": "r²SCAN", "before_relaxation": {"source": "a calculated one from the Alexandria database", "space_group": "P2_1/m", "cell": {"a": 4.769, "b": 5.91, "c": 6.32, "beta": 104.73}, "sites": [["Zn", "2e", 0.0069, 0.25, 0.0023], ["Ga", "2e", 0.4026, 0.25, 0.7769], ["Al", "2e", 0.6226, 0.25, 0.2424], ["Al", "4f", 0.189, 0.0017, 0.3724]]}}, "values": {"formation_energy_eV_per_atom": 0.094, "energy_above_hull_meV_per_atom": 94, "cohesive_energy_eV_per_atom": 2.92, "band_gap_eV": 0.0, "states_at_fermi_level_per_eV_per_atom": 0.37, "unenhanced_sommerfeld_coefficient_mJ_per_K2_per_mol_of_atoms": 0.87, "density_g_per_cm3": 4.38, "volume_Å3_per_atom": 16.38, "magnetic_order": "none", "dimensions_of_bonding": 3, "is_polar": false, "nearest_neighbours_Å": {"Zn–Al": 2.64, "Al–Al": 2.76, "Zn–Ga": 2.77}, "neighbours": {"Zn": "6 Al (2 at 2.64, 2 at 2.68 and 2 at 2.77 Å), 2 Ga at 2.77 Å and 2 Zn at 2.84 Å", "Ga": "2 Zn at 2.77 Å and 9 Al at 2.77 to 2.93 Å", "Al1": "6 Al (2 at 2.76, 2 at 2.91 and 2 at 2.92 Å), 3 Ga (1 at 2.77 and 2 at 2.84 Å) and 2 Zn at 2.77 Å", "Al2": "2 Zn at 2.64 and 2.68 Å, 7 Al at 2.76 to 2.92 Å and 3 Ga (1 at 2.80, 1 at 2.91 and 1 at 2.93 Å) [anticuboctahedron]"}, "shortest_distances_of_other_pairs_Å": {"Ga–Ga": 3.93}, "lowest_mixture_of_other_formulas": [{"formula": "Al", "share_of_atoms": 0.6}, {"formula": "Ga", "share_of_atoms": 0.2}, {"formula": "Zn", "share_of_atoms": 0.2}], "energy_above_that_mixture_meV_per_atom": 94}, "notes_on_the_results": {"notes": ["DFT reaches this structure both by itself and after a learned potential has taken the relaxation's first steps. No distortion of lower symmetry was looked for, except any that an order of spins or orbitals brings, so the crystal may be unstable against one.", "In a separate calculation of its elastic constants at 0 K, a strain lowered the structure's energy, so it came out mechanically unstable. These values are for it undistorted.", "The crystal's structure is within 0.1 Å of space group Cmcm.", "No moments survive from a start with parallel spins."]}, "run_times": {"relaxation_and_ground_state": ["The learned potential PET-MAD, first guess at the structure, which DFT may not use (10 atoms): 20 s on 4 vCPUs (AMD EPYC).", "r²SCAN single point, 4 runs (10 atoms): from 9 s (192 k-points, light settings) to 15 s (48 k-points, spin-polarised) on 4 vCPUs, summing to 48 s.", "r²SCAN single point, 4 runs (10 atoms): from 5 s (528 k-points) to 8 s (192 k-points, spin-polarised, light settings) on 16 vCPUs (AMD EPYC), summing to 25 s.", "r²SCAN relaxation, 6 runs (10 atoms): from 6 s (90 k-points, 9 steps) to 32 s (528 k-points, 11 steps) on 16 vCPUs, summing to 96 s.", "r²SCAN single point with band energies (10 atoms, 288 k-points, bands at 406 k-points): 9 s on 16 vCPUs (Intel Xeon).", "Together these used 39 vCPU-minutes."]}}